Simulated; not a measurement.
{"series": "The ions of SiMeₙ(NH2)2, in the gas", "what_changes": "the number of Me ligands, n", "about": "These values are gathered from the members' own records, and the series may have further members that aren't given here. A pair of members is compared in the methods that have both. The methods disagree on it if two put it in opposite orders, each by more than any stated margin, and it's otherwise too close to tell if one is within that margin. Signs are counted likewise. A percentage is null where the mean size is within the margin. Agreement between methods doesn't show that they're right.", "quantities": [{"quantity": "the vertical ionisation energy, in eV", "methods_and_checks": ["Single points in PySCF, in a triple-zeta basis with diffuse functions (quadruple zeta for CCSD(T)), on ωB97X-D3(BJ) structures, with a shared spin–orbit shift and, unless the value is vertical, zero-point energy. A member may never have been made. The check that follows covers only the members that are marked as within it. On 58 measured vertical ionisation energies of main-group molecules (all closed-shell, and mostly halides, hydrides and organics), ωB97M-V is off by a mean of 0.14 eV (1.3%), which passes the limit of 3% that was set beforehand, as do its trends."], "members": [{"member": "Si(NH2)2", "ωB97M-V": 8.83, "PBE0-D3(BJ)": 8.66, "r²SCAN-D4": 8.53, "B2GP-PLYP-D3(BJ)": 8.71, "CCSD(T)": 8.84}, {"member": "SiMe(NH2)2", "ωB97M-V": 6.68, "PBE0-D3(BJ)": 6.83, "r²SCAN-D4": 6.81, "B2GP-PLYP-D3(BJ)": 6.77, "CCSD(T)": 6.8}, {"member": "SiMe2(NH2)2", "ωB97M-V": 9.18, "PBE0-D3(BJ)": 8.81, "r²SCAN-D4": 8.55, "B2GP-PLYP-D3(BJ)": 9.11, "CCSD(T)": 9.35}], "agreement": {"margin": 0.05, "all methods": {"on_each_member's_sign": {"agree": 3, "disagree": 0}, "on_each_pair's_order": {"agree": 2, "disagree": 0, "too_close_to_tell": 1}}, "PBE0-D3(BJ) against ωB97M-V": {"on_each_member's_sign": {"agree": 3, "disagree": 0}, "on_each_pair's_order": {"agree": 3, "disagree": 0}, "mean_difference": -0.13, "mean_absolute_difference_as_percent_of_the_mean_size": 2.8, "mean_absolute_difference_in_changes_between_members_as_percent_of_their_mean_size": 20.8}, "r²SCAN-D4 against ωB97M-V": {"on_each_member's_sign": {"agree": 3, "disagree": 0}, "on_each_pair's_order": {"agree": 2, "disagree": 0, "too_close_to_tell": 1}, "mean_difference": -0.267, "mean_absolute_difference_as_percent_of_the_mean_size": 4.3, "mean_absolute_difference_in_changes_between_members_as_percent_of_their_mean_size": 30.4}, "B2GP-PLYP-D3(BJ) against ωB97M-V": {"on_each_member's_sign": {"agree": 3, "disagree": 0}, "on_each_pair's_order": {"agree": 3, "disagree": 0}, "mean_difference": -0.0333, "mean_absolute_difference_as_percent_of_the_mean_size": 1.1, "mean_absolute_difference_in_changes_between_members_as_percent_of_their_mean_size": 8.4}, "CCSD(T) against ωB97M-V": {"on_each_member's_sign": {"agree": 3, "disagree": 0}, "on_each_pair's_order": {"agree": 3, "disagree": 0}, "mean_difference": 0.1, "mean_absolute_difference_as_percent_of_the_mean_size": 1.2, "mean_absolute_difference_in_changes_between_members_as_percent_of_their_mean_size": 6.4}}}, {"quantity": "the adiabatic ionisation energy, in eV", "methods_and_checks": ["Single points in PySCF, in a triple-zeta basis with diffuse functions (quadruple zeta for CCSD(T)), on ωB97X-D3(BJ) structures, with a shared spin–orbit shift and, unless the value is vertical, zero-point energy. A member may never have been made. Each ion has the lowest form that any start reached. Other isomers weren't searched for, and may lie lower. The check that follows covers only the members that are marked as within it. On 34 measured adiabatic ionisation energies of main-group molecules (mostly small hydrides, halides and alkyls, and none of Ga, In, Sn or Zn), ωB97M-V is off by a mean of 0.16 eV (1.6%), which passes the limit of 3% that was set beforehand, as do its trends."], "members": [{"member": "Si(NH2)2", "ωB97M-V": 8.28, "PBE0-D3(BJ)": 8.08, "r²SCAN-D4": 7.97, "B2GP-PLYP-D3(BJ)": 8.13, "CCSD(T)": 8.28}, {"member": "SiMe(NH2)2", "ωB97M-V": 5.28, "PBE0-D3(BJ)": 5.47, "r²SCAN-D4": 5.51, "B2GP-PLYP-D3(BJ)": 5.37, "CCSD(T)": 5.42}, {"member": "SiMe2(NH2)2", "ωB97M-V": 8.48, "PBE0-D3(BJ)": 8.21, "r²SCAN-D4": 8.06, "B2GP-PLYP-D3(BJ)": 8.43, "CCSD(T)": 8.6}], "agreement": {"margin": 0.05, "all methods": {"on_each_member's_sign": {"agree": 3, "disagree": 0}, "on_each_pair's_order": {"agree": 3, "disagree": 0}}, "PBE0-D3(BJ) against ωB97M-V": {"on_each_member's_sign": {"agree": 3, "disagree": 0}, "on_each_pair's_order": {"agree": 3, "disagree": 0}, "mean_difference": -0.0933, "mean_absolute_difference_as_percent_of_the_mean_size": 3.0, "mean_absolute_difference_in_changes_between_members_as_percent_of_their_mean_size": 14.4}, "r²SCAN-D4 against ωB97M-V": {"on_each_member's_sign": {"agree": 3, "disagree": 0}, "on_each_pair's_order": {"agree": 3, "disagree": 0}, "mean_difference": -0.167, "mean_absolute_difference_as_percent_of_the_mean_size": 4.4, "mean_absolute_difference_in_changes_between_members_as_percent_of_their_mean_size": 20.3}, "B2GP-PLYP-D3(BJ) against ωB97M-V": {"on_each_member's_sign": {"agree": 3, "disagree": 0}, "on_each_pair's_order": {"agree": 3, "disagree": 0}, "mean_difference": -0.0367, "mean_absolute_difference_as_percent_of_the_mean_size": 1.3, "mean_absolute_difference_in_changes_between_members_as_percent_of_their_mean_size": 7.5}, "CCSD(T) against ωB97M-V": {"on_each_member's_sign": {"agree": 3, "disagree": 0}, "on_each_pair's_order": {"agree": 3, "disagree": 0}, "mean_difference": 0.0867, "mean_absolute_difference_as_percent_of_the_mean_size": 1.2, "mean_absolute_difference_in_changes_between_members_as_percent_of_their_mean_size": 4.4}}}, {"quantity": "the peak of the total cross section for ionisation by electrons, in Å²", "methods_and_checks": ["The binary-encounter-Bethe (BEB) model, on PySCF's Hartree–Fock orbitals with its threshold moved to DFT's ionisation energy, or on G₀W₀'s levels from ωB97X-D3(BJ). Both have core potentials beyond Ne. On 13 measured peak cross sections of main-group molecules (etchants, CO2 and halides of Si, Ga, Ge and Sn), BEB on Hartree–Fock's levels is off by a mean of 1.54 Å² (20.6%), and it misses the limits that were set beforehand (20% in values, 50% in their differences, and 85% of those with the right sign). On those 13, BEB on G₀W₀'s levels is off by 22.7%, and misses the limits too. On 7 more (alcohols, oxides of nitrogen and C2H2), which are too few to judge, the two are off by 12.5% and 20.6%, or 16.1% and 19.5% with a rough value for SiMe4."], "members": [{"member": "Si(NH2)2", "BEB on Hartree–Fock's levels": 8.48, "BEB on G₀W₀'s levels": 9.29}, {"member": "SiMe(NH2)2", "BEB on Hartree–Fock's levels": 11.5, "BEB on G₀W₀'s levels": 12.7}, {"member": "SiMe2(NH2)2", "BEB on Hartree–Fock's levels": 14.0, "BEB on G₀W₀'s levels": 15.5}], "agreement": {"BEB on G₀W₀'s levels against BEB on Hartree–Fock's levels": {"on_each_member's_sign": {"agree": 3, "disagree": 0}, "on_each_pair's_order": {"agree": 3, "disagree": 0}, "mean_difference": 1.17, "mean_absolute_difference_as_percent_of_the_mean_size": 10.3, "mean_absolute_difference_in_changes_between_members_as_percent_of_their_mean_size": 12.5}}}, {"quantity": "the mean static electronic polarisability, in Å³", "methods_and_checks": ["ωB97M-V without its VV10 term, in PySCF, with all electrons in x2c-TZVPPall and diffuse functions. The polarisability is the electronic part alone, from the dipole in small static fields. The check that follows covers only the members that are marked as within it. On 16 measured polarisabilities (of hydrides, halides, three metallocenes and OsO4), ωB97M-V is off by a mean of 0.31 Å³ (3.6%), which passes the limit of 6% that was set beforehand, as do its trends."], "members": [{"member": "Si(NH2)2", "ωB97M-V": 7.67}, {"member": "SiMe(NH2)2", "ωB97M-V": 9.93}, {"member": "SiMe2(NH2)2", "ωB97M-V": 10.4}]}]}